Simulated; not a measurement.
{"formula": "AgInS2", "space_group": "R-3m", "property": "point defect", "of": {"defect": "S on In's site"}, "method": {"name": "HSE06 supercell at one k-point, with the atoms held where r²SCAN left them after a search in PBEsol, and corrected for its size", "program": "VASP 6.6.1, with our DFT code for the band gap and the permittivities, and pydefect 0.10.1 for the correction", "known_error": "This sort of defect wasn't checked systematically, but donors' levels deeper than 0.1 eV were 0.3 eV from measured ones on average, and anion vacancies' 0.5 eV."}, "notes": ["VASP then ran HSE06 on one of the defect's structures and on the perfect cell, with the atoms held. Those are the states that were stable in r²SCAN or might become so, and the hybrid hasn't tested any other charge. The valence-band top is the perfect cell's highest level, moved by r²SCAN's step from its k-point to the true top, and the gap of 0.9 eV is HSE06's by our DFT code.", "Only the nearest neighbours are listed, so longer bonds may be left out.", "The remaining notes are on the crystal's structure and ground state.", "The measured crystal that matches it was made under high pressure, and may be only metastable at normal pressure.", "A real form can lie above another if it is made at high pressure or temperature. DFT can also misrank two forms, as r²SCAN puts rutile above anatase, and hcp Co above bcc.", "r²SCAN puts Cu's and Ag's filled d levels too high, so such a compound's gap is typically 0.6 to 1.1 eV too narrow, and can close."], "caution": "Some of these results are doubtful; see the notes after them.", "values": {"host_band_gap_eV": 0.91, "stable_charges": [1, 0], "further_charges_may_be_stable": true, "transition_levels": [{"charges": "+1/0", "above_valence_band_eV": null, "below_conduction_band_eV": null}]}, "structure": {"cell": {"a": 3.787, "c": 19.266}, "sites": [["Ag", "3a", 0, 0, 0], ["In", "3b", 0, 0, 0.5], ["S", "6c", 0, 0, 0.2442]], "relaxed_in": "r²SCAN", "starting_structure": "a calculated one from the Materials Project"}, "ground_state": {"method": "r²SCAN", "program": "our DFT code", "energy_above_hull_meV_per_atom": 44, "magnetic_order": "none"}, "notes_on_the_results": {"notes": ["Charges from +3 to +1 were calculated, in a supercell of 48 atoms whose images lie 10.2 Å apart. There, at one mean-value k-point, away from Γ, VASP relaxed nine defect structures with PBEsol, and then, with r²SCAN, the best at each charge that the defect held. A relaxation stops, often at its first step in the second functional, once it is predicted to gain under 4 meV more in the first or 8 meV in the second, and that gain is counted. One that runs out of steps may have up to 50 meV left. The size correction (after Kumagai and Oba) uses a static permittivity of 17 to 28 by axis. Across a direct gap of only 0.43 eV that permittivity may be too large, and so the correction too small.", "As the Fermi level rises through the gap, the defect's charge goes from +1 to 0. (+1/0) isn't settled: at a charge of 0, not every starting structure settled in the search for a distortion that traps its electron. It isn't known whether the defect can turn negative.", "Counting from the valence-band top, the study from r²SCAN's energies, in the same gap, has (+1/0) not settled.", "At a charge of +1, it has 3 S at 2.06 to 2.66 Å, where In had 6 S at 2.65 Å (of which 3 S are now 3.25 to 3.33 Å away), and lies 0.6 Å off the site, and one Ag atom has moved 2.1 Å towards the defect's site.", "The remaining notes are on the crystal's structure and ground state.", "The crystal lies 44 meV per atom above another structure of this formula, a measured one (COD 1509402) in space group I-42d."]}, "run_times": {"this_property": ["Our DFT code, r²SCAN single point (4 atoms, 108 k-points): 2 s on 4 vCPUs (AMD EPYC).", "Our DFT code, HSE06 single point with band energies (4 atoms, 196 k-points, bands at 2 k-points): 20 s on 16 vCPUs (AMD EPYC).", "Our DFT code, HSE06 single point (4 atoms, 196 k-points): 10 s on 16 vCPUs (AMD EPYC).", "Our DFT code, r²SCAN single point with band energies (4 atoms, 256 k-points, bands at 4 k-points): 3 s on 4 vCPUs (AMD EPYC).", "Our DFT code, r²SCAN DFPT Γ-point phonons, permittivity and Born charges with their ground state (4 atoms, 500 k-points, 2,916-point k-mesh for the density and further k-points of its own for the field's response): 32 s on 16 vCPUs (AMD EPYC).", "pydefect, finite-size charge corrections, 11 runs: 2 to 3 s each on 4 vCPUs, summing to 23 s.", "Its runs, timed or not, include those on the perfect crystal, and the semilocal search for the defect's structures."]}}